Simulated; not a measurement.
{"formula": "HfZrCS", "space_group": "P6_3mc", "property": "electric field gradients and quadrupole couplings", "method": {"name": "r²SCAN", "program": "dft", "known_error": "In our tests on 74 crystals, 83 quadrupole couplings of various elements lay typically 10% from the measured ones, and within 25% four times in five, though small ones can be far off."}, "notes": ["The gradients are for atoms at rest. Vzz is the tensor's principal value of largest size. A coupling is the size of eQVzz/h, for the isotope's tabulated quadrupole moment Q (Stone, IAEA, INDC(NDS)-0833, 2021).", "Spin–orbit coupling is left out, which can move the gradients at and beside Hf. In our tests it moved some heavy elements' by next to nothing, and Bi's in Bi₂Se₃ by over half."], "caution": "Some of these results are doubtful; see the notes after them.", "values": {"sites": {"Hf": {"Vzz_1e21_V_per_m2": 3.57, "asymmetry": 0.0, "isotope": "177Hf", "quadrupole_coupling_size_MHz": 291, "highest_NQR_line_MHz": 62.4}, "Zr": {"Vzz_1e21_V_per_m2": 0.68, "asymmetry": 0.0, "isotope": "91Zr", "quadrupole_coupling_size_MHz": 2.89, "highest_NQR_line_MHz": 0.867}, "C": {"Vzz_1e21_V_per_m2": 0.42, "asymmetry": 0.0}, "S": {"Vzz_1e21_V_per_m2": 2.87, "asymmetry": 0.0, "Vzz_axis": "along c", "isotope": "33S", "quadrupole_coupling_size_MHz": 4.82, "highest_NQR_line_MHz": 2.41}}}, "structure": {"cell": {"a": 3.402, "c": 12.118}, "sites": [["Hf", "2b", "1/3", "2/3", 0], ["Zr", "2b", "1/3", "2/3", 0.3], ["C", "2a", 0, 0, 0.404], ["S", "2b", "1/3", "2/3", 0.6477]], "relaxed_in": "r²SCAN", "starting_structure": "a calculated one from the Open Quantum Materials Database"}, "ground_state": {"method": "r²SCAN", "program": "dft", "energy_above_hull_meV_per_atom": 0, "magnetic_order": "none"}, "notes_on_the_results": {"notes": ["By Löwdin's projections, S's p orbital along the axis of Vzz holds 1.53 electrons, and the two across it 1.58 each on average. These counts move charge from anions to cations, so they compare only between sites with like neighbours, and to about 0.03 electron. In our tests an imbalance of under 0.2 electron followed the gradient poorly.", "At Hf, Zr and C, a coarser mesh of k-points may change the gradient by up to a quarter, or by 0.04 × 10²¹ V/m² where it is small."]}, "run_times": {"this_property": ["r²SCAN single point with electric field gradients (8 atoms, 4,032 k-points): 20 s on 16 vCPUs (AMD EPYC).", "r²SCAN single point with electric field gradients (8 atoms, 2,166 k-points): 39 s on 4 vCPUs (AMD EPYC).", "r²SCAN single point (8 atoms, 900 k-points): 28 s on 4 vCPUs (AMD EPYC).", "Together these used 9.8 vCPU-minutes."]}}